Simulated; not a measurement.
{"formula": "NiO2", "space_group": "P-3m1", "property": "phonon spectrum", "method": {"name": "harmonic phonons by finite displacements in r²SCAN+U+rVV10", "program": "The DFT code for the forces and phonopy 4.13 for the dynamical matrices, with our own scripts for the force constants, their interpolation and the sums", "known_error": "In our tests of r²SCAN on insulators without moments, the highest optical frequency at Γ, without any longitudinal shift, was typically 1.3% from the measured one (91 crystals) and the entropy at 298 K 1.2% (62), with nine in ten within about 6 and 4%, but one soft polar mode was 30% too low. Those tests had phonopy's usual interpolation, and not this one, which hasn't been tested against measurement. It's least sure for the softest sound waves, which it can make too stiff or too soft, and so for the displacements, above all in layers, chains or molecules."}, "notes": ["The force constants are from frozen waves at 13 distinct wavevectors, on a superlattice that is at least 11 Å across.", "The LO–TO splitting is from Born charges and ε∞ found by perturbation theory with r²SCAN+U.", "The optical frequencies at Γ are without the shift of the longitudinal modes.", "The sums over the modes are given whether or not the crystal survives to each temperature, and leave out anharmonicity and thermal expansion.", "An instability between the calculated wavevectors could be missed, as could a weak one to a uniform strain.", "The Debye temperature is that of a Debye spectrum with the same mean frequency, and can lie far from the usual one, which rests on the sound waves.", "The remaining notes are on the crystal's structure and ground state.", "In a compound of low-spin Fe, Co or Ni without moments, the gap in r²SCAN+U+rVV10 can be too wide as well as too narrow."], "caution": "Some of these results are doubtful; see the notes after them.", "values": {"has_imaginary_modes": false, "highest_frequency_cm-1": 704, "optical_frequencies_at_gamma_cm-1": [546, 546, 600, 600, 603, 692], "highest_longitudinal_frequency_at_gamma_cm-1": 698, "frequencies_at_zone_boundary_cm-1": {"A": [37, 37, 73, 542, 542, 592, 609, 609, 704], "L": [254, 313, 468, 471, 514, 565, 600, 616, 656], "M": [254, 315, 469, 473, 509, 577, 588, 612, 664]}, "dispersion_cm-1": {"(ζ, 0, 0)": {"ζ = 0": [0, 0, 0, 546, 546, 600, 603, 692, 698], "ζ = 1/8*": [39, 96, 154, 550, 559, 592, 606, 669, 694], "ζ = 1/4": [118, 190, 289, 556, 574, 575, 602, 624, 685], "ζ = 3/8*": [209, 273, 398, 529, 536, 571, 588, 621, 670], "ζ = 1/2": [254, 315, 469, 473, 509, 577, 588, 612, 664]}, "(ζ, ζ, 0)": {"ζ = 0": [0, 0, 0, 546, 546, 600, 603, 692, 698], "ζ = 1/6*": [134, 234, 319, 556, 570, 577, 612, 618, 662], "ζ = 1/4": [218, 346, 418, 517, 567, 569, 596, 610, 635], "ζ = 1/3*": [252, 418, 418, 532, 532, 552, 603, 603, 631], "ζ = 1/2": [254, 315, 469, 473, 509, 577, 588, 612, 664]}, "(0, 0, ζ)": {"ζ = 0": [0, 0, 0, 546, 546, 600, 600, 603, 697], "ζ = 1/8*": [14, 14, 28, 545, 545, 601, 601, 601, 698], "ζ = 1/4": [27, 27, 51, 544, 544, 597, 604, 604, 700], "ζ = 3/8*": [35, 35, 68, 543, 543, 594, 608, 608, 703], "ζ = 1/2": [37, 37, 73, 542, 542, 592, 609, 609, 704]}}, "density_of_states": {"bin_width_cm-1": 40, "percent_of_modes": [0, 2, 2, 2, 3, 5, 5, 4, 3, 3, 3, 2, 5, 13, 22, 17, 8, 2]}, "mean_frequency_cm-1": 481, "mean_frequency_by_element_cm-1": {"Ni": 378, "O": 533}, "debye_temperature_of_the_mean_frequency_K": 923, "widest_gap_cm-1": 0, "zero_point_energy_meV_per_atom": 89.5, "vibrational_free_energy_meV_per_atom": {"50 K": 89, "100 K": 89, "200 K": 85, "298 K": 75, "600 K": 15, "1000 K": -117}, "vibrational_entropy_J_per_K_mol_atoms": {"50 K": 0.5, "100 K": 2.0, "200 K": 6.6, "298 K": 11.9, "600 K": 25.5, "1000 K": 37.3}, "isochoric_heat_capacity_J_per_K_mol_atoms": {"50 K": 1.1, "100 K": 3.6, "200 K": 10.6, "298 K": 16.0, "600 K": 22.1, "1000 K": 23.9}, "isochoric_specific_heat_at_298_K_J_per_g_K": 0.529, "mean_on_site_force_constant_N_per_m": {"Ni": 611, "O": 285}, "rms_displacement_along_one_axis_at_298_K_Å": {"Ni": 0.065, "O": 0.076}, "rms_displacement_along_one_axis_at_0_K_Å": {"Ni": 0.034, "O": 0.049}, "rms_displacement_by_axis_at_298_K_Å": {"Ni": {"c": 0.088, "perpendicular to c": 0.05}, "O": {"c": 0.093, "perpendicular to c": 0.066}}}, "structure": {"cell": {"a": 2.77, "c": 4.35}, "sites": [["Ni", "1a", 0, 0, 0], ["O", "2d", "1/3", "2/3", 0.2171]], "relaxed_in": "r²SCAN+U+rVV10 (U = 2.4 eV on Ni)", "starting_structure": "a calculated one from the Materials Project"}, "ground_state": {"method": "r²SCAN+U+rVV10", "program": "dft", "energy_above_hull_meV_per_atom": 156, "magnetic_order": "none"}, "notes_on_the_results": {"notes": ["For the interpolation, each force constant, apart from the dipoles' part, which is summed by Ewald's method, is shared among its pair's periodic images, with weights that fall as the seventh power of their distance, and the shares are then adjusted to meet Born and Huang's conditions of rotational invariance and zero stress. That leaves the modes at the superlattice's own wavevectors as they were calculated.", "The zone's boundary is listed only where a wave doubles the cell. The softest mode there has 66% of its kinetic energy on Ni and 34% on O, and moves the atoms mostly perpendicular to c.", "The spectrum has no gap wider than 6 cm⁻¹.", "The displacements are rough, since they rest on long waves that slide layers, chains or molecules past one another.", "The dispersion's lines are in the reciprocal axes of the conventional cell, and run from Γ up to the wave that doubles the primitive cell. A point with * is interpolated, which is least sure for the lowest branches, and can make a real mode imaginary, or an imaginary one real. At ζ = 0 the longitudinal modes have their shift for that direction."]}, "run_times": {"this_property": ["r²SCAN+U+rVV10 single point, 16 runs: from 8 s (3 atoms, 1,152 k-points) to 24 s (6 atoms, 576 k-points) on 4 vCPUs (AMD EPYC), summing to 4.7 min.", "r²SCAN+U+rVV10 single point, 28 runs (12 atoms, 288 k-points): 8 to 19 s each on 16 vCPUs (AMD EPYC), summing to 5.0 min.", "r²SCAN+U DFPT permittivity and Born charges with their ground state (3 atoms, 600 k-points, 600-point k-mesh for the field's response in a reduced basis, 1,568-point k-mesh for the sum of the electric susceptibility): 62 s on 4 vCPUs (AMD EPYC).", "phonopy, phonon spectrum and thermal properties from given force constants (3 atoms): 2 s on 4 vCPUs (AMD EPYC).", "phonopy, phonon spectrum and thermal properties from given force constants (3 atoms): 8 s on 1 vCPU (Intel Xeon).", "phonopy, phonon density of states from given force constants (3 atoms): 3 s on 1 vCPU (Intel Xeon).", "phonopy, phonon dispersion from given force constants (3 atoms): 1 s on 1 vCPU (Intel Xeon).", "Together these used 1.7 vCPU-hours."]}}